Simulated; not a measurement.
{"formula": "Cu2CdIn2Se5", "space_group": "Cm", "property": "electronic permittivity and Born charges", "method": {"name": "HSE06 perturbation theory, with the ions held, on the structure from r²SCAN+rVV10", "program": "dft", "known_error": "In our tests of HSE06 on 19 crystals without moments, the electronic permittivity was typically 2% from the measured one, and at worst 35% too low."}, "notes": ["HSE06, or a U, can also open a gap in a crystal that is really a metal, and an insulator's response then doesn't apply to it.", "The structure's stability wasn't tested in HSE06.", "The remaining notes are on the crystal's structure and ground state.", "r²SCAN+rVV10 puts Cu's and Ag's filled d levels too high, so such a compound's gap is typically 0.6 to 1.1 eV too narrow, and can close."], "caution": "Some of these results are doubtful; see the notes after them.", "values": {"electronic_permittivity": null, "refractive_index": null, "principal_refractive_indices": null, "birefringence": null, "reflectance_below_the_gap": null, "electronic_polarisability_Å3_per_formula_unit": null, "electronic_permittivity_tensor": null, "born_charges_e": null}, "structure": {"cell": {"a": 21.541, "b": 4.139, "c": 5.826, "beta": 105.61}, "sites": [["Cu", "2a", 0, 0, 0], ["Cu", "2a", 0.1914, 0, 0.1984], ["Cd", "2a", 0.4007, 0, 0.417], ["In", "2a", 0.5951, 0, 0.6087], ["In", "2a", 0.7939, 0, 0.8169], ["Se", "2a", 0.0953, 0, 0.3332], ["Se", "2a", 0.288, 0, 0.5324], ["Se", "2a", 0.4988, 0, 0.7927], ["Se", "2a", 0.6948, 0, 0.9895], ["Se", "2a", 0.9031, 0, 0.1385]], "relaxed_in": "r²SCAN+rVV10", "starting_structure": "a calculated one, made by putting other elements into a structure from the Materials Project or the Crystallography Open Database and relaxing it with the learned potential PET-OMat"}, "ground_state": {"method": "r²SCAN+rVV10", "program": "dft", "energy_above_hull_meV_per_atom": 11, "magnetic_order": "none"}, "notes_on_the_results": {"notes": ["The numbers that follow are only as calculated, and are too unsure to count as results. The response to a field didn't converge with the k-points of our usual mesh, and no finer one was run.", "Electronic permittivity ε∞, with the ions held: 7.25 along b, and from 7.55 to 7.71 in the plane of a and c, with a mean of 7.51. Well below the gap and above the vibrations, the mean gives a refractive index of 2.740, and the birefringence is 0.084.", "Born charges in e, as means over directions, with their range over an element's sites: Cu +1.02 to +1.07, Cd +2.25, In +2.79 to +2.86, Se −2.14 to −1.90.", "The crystal has no gap in r²SCAN+rVV10, and a separate run found one of 0.61 eV in HSE06.", "Where the gap without exact exchange is narrow or closed, as it is here, HSE06's electronic permittivity can be far off."]}, "run_times": {"this_property": ["HSE06 single point (10 atoms, 36 k-points): 32 s on 16 vCPUs (AMD EPYC).", "HSE06 DFPT permittivity and Born charges with their ground state (10 atoms, 36 k-points): 13 min on 32 vCPUs (AMD EPYC).", "Together these used 7.0 vCPU-hours."]}}